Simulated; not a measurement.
{"formula": "ZnGa2GeN4", "space_group": "I-42m", "property": "point defect", "of": {"defect": "Li on Zn's site"}, "method": {"name": "DD-RSH-CAM supercell at one k-point, with the atoms held where r²SCAN left them after a search in PBEsol, and corrected for its size", "program": "VASP 6.6.1, with our DFT code for the band gap and the permittivities, and pydefect 0.10.1 for the correction", "known_error": "Four deep acceptors' levels were 0.4 to 1.2 eV deeper than measured."}, "notes": ["Charges from +1 to −1 were calculated, in a supercell of 80 atoms whose images lie 10.0 Å apart. There, at one mean-value k-point, away from Γ, VASP relaxed nine defect structures with PBEsol, and then, with r²SCAN, the best at each charge that the defect held. A relaxation stops, often at its first step in the second functional, once it is predicted to gain under 4 meV more in the first or 8 meV in the second, and that gain is counted. One that runs out of steps may have up to 50 meV left. The size correction (after Kumagai and Oba) uses a static permittivity of 9.9 to 10.1 by axis.", "Only the nearest neighbours are listed, so longer bonds may be left out.", "The remaining notes are on the crystal's structure and ground state.", "The gap in r²SCAN is typically 20 to 30% too narrow, by our tests."], "structure": {"cell": {"a": 4.524, "c": 8.867}, "sites": [["Zn", "2a", 0, 0, 0], ["Ga", "4d", 0, 0.5, 0.25], ["Ge", "2b", 0, 0, 0.5], ["N", "8i", 0.234, 0.234, 0.3748]], "relaxed_in": "r²SCAN", "starting_structure": "a calculated one from the Alexandria database"}, "values": {"host_band_gap_eV": 3.43, "stable_charges": [0, -1], "further_charges_may_be_stable": true, "transition_levels": [{"charges": "0/-1", "above_valence_band_eV": 0.91, "below_conduction_band_eV": 2.53}]}, "ground_state": {"method": "r²SCAN", "program": "our DFT code", "energy_above_hull_meV_per_atom": 6, "magnetic_order": "none"}, "notes_on_the_results": {"notes": ["VASP then ran DD-RSH-CAM on two of the defect's structures and on the perfect cell, with the atoms held. Those are the states that were stable in r²SCAN or might become so, and the hybrid hasn't tested any other charge. The valence-band top is the perfect cell's highest level, moved by r²SCAN's step from its k-point to the true top, and the gap of 3.4 eV is DD-RSH-CAM's by our DFT code. DD-RSH-CAM's share of exact exchange falls from 100% at short range to 18% at long range, which is the inverse of the crystal's electronic permittivity, and is half way between at 0.3 Å.", "As the Fermi level rises through the gap, the defect's charge goes from 0 to −1. (0/−1) lies 0.91 eV above the valence-band top and 2.53 eV below the conduction-band bottom. No positive state was found to be stable in the gap (but no starting structure put a second hole into the first one's distortion).", "Counting from the valence-band top, the study from r²SCAN's energies, in HSE06's gap of 3.0 eV, has (0/−1) at 0.48 eV. That puts (0/−1) 2.51 eV below HSE06's conduction-band bottom. That study's energy at a charge of 0 isn't plain r²SCAN's, whose self-interaction tends to spread a carrier. The trapped hole's energy is taken from its orbital, as calculated in the same structure without that carrier.", "At a charge of −1, it has 4 N at 2.03 Å, where Zn had 4 N at 2.03 Å. At a charge of 0, with one unpaired electron and 66% of the atoms' spin on one N, it has 4 N at 1.96 to 2.38 Å, where Zn had 4 N at 2.03 Å.", "With self-interaction taken out, the study in r²SCAN traps a hole 0.48 eV from the valence-band top, at a charge of 0. Methods can differ by half an eV or more on such a carrier, even on one structure."]}, "run_times": {"this_property": ["Our DFT code, r²SCAN DFPT permittivity and Born charges with their ground state (8 atoms, 147 k-points, further k-points of its own for the field's response): 20 s on 4 vCPUs (AMD EPYC).", "Our DFT code, RPA@r²SCAN dielectric matrix at one q-point with its ground state (8 atoms, 9 k-points, 815 empty bands, 150 eV screening cutoff): 16 s on 4 vCPUs (AMD EPYC).", "Our DFT code, DD-RSH-CAM single point (8 atoms, 5×5×5 k-mesh): 13 s on 16 vCPUs (AMD EPYC).", "Our DFT code, r²SCAN single point (8 atoms, 5×5×5 k-mesh): 7 s on 4 vCPUs (AMD EPYC).", "Our DFT code, HSE06 single point (8 atoms, 5×5×5 k-mesh): 13 s on 16 vCPUs (AMD EPYC).", "Our DFT code, r²SCAN single point with band energies (8 atoms, 245 k-points, bands at 4 k-points): 8 s on 4 vCPUs (AMD EPYC).", "Our DFT code, r²SCAN DFPT Γ-point phonons, permittivity and Born charges with their ground state (8 atoms, 147 k-points, further k-points of its own for the field's response): 83 s on 4 vCPUs (Intel Xeon Platinum 8488C).", "pydefect, finite-size charge corrections, 12 runs: 2 to 3 s each on 4 vCPUs, summing to 29 s.", "Its runs, timed or not, include those on the perfect crystal, and the semilocal search for the defect's structures."]}}